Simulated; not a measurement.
{"formula": "NaSn2MoF8", "space_group": "P-1", "property": "band gap", "method": {"name": "HSE06, without phonons or spin–orbit coupling", "program": "dft", "known_error": "In our one test on a magnet of a 4d or 5d metal HSE06's gap was about 2 eV wider than the measured one, and in 44 magnetic insulators of 3d metals it missed by 0.7 eV on average."}, "notes": ["Excitations within a partly filled d shell can absorb light far below this gap.", "Spin–orbit coupling, which is left out, may change this gap.", "An atomic sphere holds only a third to three quarters of a 4d or 5d ion's spin.", "Coordinates of k are in the reciprocal axes of the conventional cell.", "The remaining notes are on the crystal's structure and ground state.", "The gap in r²SCAN+U may be too narrow, but a U on Mo or W can also open a gap in a crystal that is really a metal.", "r²SCAN+U can choose the wrong magnetic order, or give one to a crystal that really has none."], "caution": "The crystal's structure or ground state is in some doubt; see the notes after the results.", "structure": {"cell": {"a": 5.556, "b": 5.395, "c": 7.889, "alpha": 68.1, "beta": 65.15, "gamma": 76.93}, "sites": [["Na", "1a", 0, 0, 0], ["Sn", "2i", 0.4298, 0.4737, 0.7996], ["Mo", "1b", 0, 0, 0.5], ["F", "2i", 0.3564, 0.1886, 0.3483], ["F", "2i", 0.0812, -0.1348, 0.752], ["F", "2i", 0.2281, 0.6612, 0.4381], ["F", "2i", 0.2986, 0.6651, 0.0489]], "relaxed_in": "r²SCAN+U (U = 2.7 eV on Mo)", "starting_structure": "a calculated one from the Alexandria database"}, "values": {"band_gap_eV": 3.42, "gap_type": "direct", "valence_top_at": "zone-boundary point k = (0, 0.5, 0)", "conduction_bottom_at": "zone-boundary point k = (0, 0.5, 0)", "least_direct_gap_eV": 3.42, "band_gap_with_spin_orbit_eV": null, "sizes_of_the_largest_moments_within_atomic_spheres_μB": {"Mo": 1.75}}, "ground_state": {"method": "r²SCAN+U", "program": "dft", "energy_above_hull_meV_per_atom": 42, "band_gap_eV": 3.35, "band_gap_with_spin_orbit_eV": 3.34, "magnetic_order": "ferromagnetic", "kind_of_order_is_decided_in_this_method": false}, "notes_on_the_results": {"notes": ["Both edges belong to the majority spin.", "HSE06 with spin–orbit coupling isn't set up here for magnets. The change that the coupling makes in r²SCAN+U would leave a gap of 3.40 eV, but what it does to this partly filled shell there needn't hold in HSE06.", "The remaining notes are on the crystal's structure and ground state.", "The crystal's relaxation moved far from the starting structure.", "The magnetic order is undecided, since the lowest states are too close to rank with confidence.", "The gap depends on the order: in r²SCAN+U and on the same k-points, another state, with opposed spins and no net moment, has a gap that is 0.12 eV wider."]}, "run_times": {"this_property": ["HSE06 single point with band energies (12 atoms, 36 k-points, bands at 7 k-points, spin-polarised): 29 s on 16 vCPUs (Intel Xeon).", "PBEsol+U single point (12 atoms, 18 k-points, spin-polarised): 7 s on 4 vCPUs (AMD EPYC).", "HSE06 single point (12 atoms, 36 k-points, spin-polarised): 23 s on 16 vCPUs (Intel Xeon).", "Together these used 14 vCPU-minutes."]}}